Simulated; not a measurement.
{"step": "NH3* + F* → NH2* + HF*", "face": "C49-TiSi₂(021)", "about": "Part of a network of reactions for the thermal atomic layer deposition of TiSi2 on itself. The slab was cut from the crystal at rev-vdW-DF2's lattice (a = 3.537, b = 13.585, c = 3.572 Å), and is 8.6 Å thick, with its lowest 56% of atoms held and Si outermost. In rev-vdW-DF2 it had the lowest surface energy, by only 0.1%, of 34 endings of 9 low-index faces that aren't polar, each in its smallest cell, at chemical potentials midway between those of the film's equilibria with its two neighbouring solids. In rev-vdW-DF2's tests of this slab with Cl, CO and an adatom, a finer k-mesh than the energies' moved an energy of adsorption by up to 0.010 eV (0.7%), a wider cell (where the site was the same) by 0.01 eV (0.8%), and more held layers by 0.04 eV (3.3%), where the percentages are of those energies' mean size. By rev-vdW-DF2's static energies this ending would take up more Si even at the film's Si-poor limit, so a lone fragment here binds to a face that would probably be partly covered. The solid TiSi2 of a cycle's reactions is the usual form, against which this one's static energy is -0.015 eV an atom in rev-vdW-DF2. The film is taken to be this form of the crystal, though it may grow in another, or be amorphous.", "method": "Plane-wave PAW DFT in our DFT code. rev-vdW-DF2 made the structures and vibrations, from starts that learned potentials proposed, and r²SCAN+rVV10, optB88-vdW and RPBE are single points on those structures. optB88-vdW is close kin to rev-vdW-DF2, so their agreement shows little, and RPBE has no dispersion, so it binds large fragments too weakly. A star marks what is adsorbed. Each fragment is alone in its cell on a clean face, where a film that grows is crowded and rough. Energies are electronic, with no zero-point energy unless they say so. The slab is Ti30Si60, with its lowest 50 atoms held, in a cell of 1.36 nm² by 25 Å, with a dipole correction. Its k-mesh is 2×2 shifted for structures and 3×3 for energies, which are extrapolated from a Gaussian smearing of 0.2 eV. Each energy had a search for lower electronic states. rev-vdW-DF2's also tested for a magnet, and the other methods have spin only where it found one. Wavenumbers are with the slab held still, so by the reduced mass the stretch of a bond to one of its atoms is too low, by up to about half where that atom is much the lighter. Reactants and products are each at their lowest found, and apart, from runs that aren't among those timed here. Atoms count as bonded within 1.22 times the sum of their covalent radii plus 0.1 Å, and hollows of different stacking aren't told apart.", "search": "The learned potential PET-MAD began 18 scans and 40 guesses with the bonds half made, and refined the lowest, which it also tried at 24 other places. Another learned potential climbed from 32 copies of the lowest tops. DFT tried 3 of the lowest paths, and a lower one may exist. Moves between sites and conformers are taken to be faster than the step. One calculator jumped between all these structures, which is the likely cause of any warning on its trajectory's energy.", "known_errors": ["Against 15 barriers of small molecules on Ru, Rh, Ir and NiAl, derived from measurements (three are those of functionals that match molecular beams, one of them RPBE), the mean absolute error was 0.41 eV (46% of the mean size) in rev-vdW-DF2, 0.50 (55%) in r²SCAN+rVV10, 0.35 (39%) in optB88-vdW and 0.16 (18%) in RPBE. On average rev-vdW-DF2 put the 7 from the gas 0.56 eV (77%) too low, the 5 splittings on the surface 0.29 eV (31%) too low and the 3 recombinations 0.28 eV (22%) too high. In rev-vdW-DF2, 29 differences between them of over 0.2 eV (0.87 on average) were 58% off, and 86% had the right sign. So rev-vdW-DF2 missed our pass mark (0.2 eV and 25%, with differences under 50% off and 85% right in sign). RPBE met it. Trends between faces are barely tested. No measured case had a halogen, a precursor or a large ligand, or was on Mo or a silicide.", "A random 162 steps were searched again on PET-MAD alone, about three times as hard and from another seed. In rev-vdW-DF2 its top was over 0.1 eV lower (about 14% of a typical barrier) in 24, and that much higher in 11. Only 10 of the lower ones were converged saddles that lead to the products, and those were at most 0.5 eV lower.", "As a test of the program alone, VASP made r²SCAN+rVV10 single points on the same structures for 1099 steps of smaller fragments without spin. Its barriers differed from our DFT code's by a mean 0.004 eV (0.6% of their mean size), and by at most 0.03."], "outcome": "The top is a saddle that was converged on DFT's forces, with a negative curvature along its mode. DFT relaxations from its two sides gave the structures before and after it. Those could stop at 0.05 eV/Å, so either may be a shelf and no true minimum.", "top_above_the_reactants_eV": {"rev-vdW-DF2": 0.93, "r²SCAN+rVV10": 1.0, "optB88-vdW": 0.96, "RPBE": 0.77, "range": "0.23 eV, 25% of their mean size (0.07 eV without RPBE)"}, "reaction_energy_eV": {"rev-vdW-DF2": 0.46, "r²SCAN+rVV10": 0.51, "optB88-vdW": 0.49, "RPBE": 0.34, "range": "0.17 eV, 38% of their mean size (0.05 eV without RPBE)", "signs": "agree"}, "rates": {"about": "By transition-state theory, at kT/h over the highest in free energy of the top and the two sides, with no tunnelling, diffusion or count of equivalent paths. Where two fragments meet, a constant is per site, and is to be multiplied by both coverages. The adsorbate's atoms vibrate harmonically on a rigid slab, with imaginary modes and those under 50 cm⁻¹ raised to that, which understates the entropy of what is loosely bound.", "°C": [200, 300, 400], "forward": {"rev-vdW-DF2_zero_point_change_to_the_top_eV": -0.09, "rev-vdW-DF2_prefactor_over_the_top_at_300_°C_per_s": "9.4e+12", "log10_rate_constant_per_s": {"rev-vdW-DF2": [4.0, 5.5, 6.7], "r²SCAN+rVV10": [3.3, 5.0, 6.2], "optB88-vdW": [3.7, 5.3, 6.5], "RPBE": [5.7, 7.0, 7.9], "range": [2.4, 2.0, 1.7], "range_without_RPBE": [0.7, 0.5, 0.5]}}, "backward": {"rev-vdW-DF2_zero_point_change_to_the_top_eV": 0.0, "rev-vdW-DF2_prefactor_over_the_top_at_300_°C_per_s": "9.5e+11", "log10_rate_constant_per_s": {"rev-vdW-DF2": [6.9, 7.8, 8.4], "r²SCAN+rVV10": [6.8, 7.6, 8.3], "optB88-vdW": [7.0, 7.8, 8.4], "RPBE": [7.4, 8.2, 8.7], "range": [0.6, 0.6, 0.4], "range_without_RPBE": [0.2, 0.2, 0.1]}}}, "in_rev-vdW-DF2": {"apart": {"NH3*": "N to 1 Ti", "F*": "F to 1 Si and 1 Ti", "HF*": "no bond to the slab", "NH2*": "N to 1 Si and 1 Ti"}, "along_the_path": {"before": {"eV_against_the_top_on_the_structures_mesh": -0.9, "parting_N1–H3_Å": 1.04, "forming_H3–F5_Å": 1.94, "bonded": "N to 1 Si; F to 1 Si"}, "top": {"eV_against_the_top_on_the_structures_mesh": 0.0, "parting_N1–H3_Å": 1.57, "forming_H3–F5_Å": 1.01, "bonded": "N to 1 Si"}, "after": {"eV_against_the_top_on_the_structures_mesh": -0.65, "parting_N1–H3_Å": 3.16, "forming_H3–F5_Å": 0.97, "bonded": "N to 1 Si and 1 Ti"}}, "at_the_top": {"bonds_to_the_slab_Å": {"N1–Si(s)": [1.81]}, "own_bonds_Å": {"N1–H2": 1.03, "N1–H4": 1.03, "H3–F5": 1.01}, "bader_charge_e": -0.79, "bader_charges_e": {"N1": -1.45, "H2": 0.38, "H3": 0.66, "H4": 0.38, "F5": -0.76}, "work_function_eV": {"clean": 4.95, "with_it": 4.9}, "largest_move_of_a_slab_atom_Å": 0.27, "wavenumbers_cm-1": "60i 47 125 137 287 380 531 706 814 1084 1111 1498 2403 3333 3421", "structure_Å": "N1 0.00 0.00 1.32; H2 0.96 -0.17 1.64; H3 -0.94 -1.08 1.96; H4 -0.30 0.93 1.64; F5 -1.58 -1.82 2.24; Si(s) -0.30 -0.34 -0.43"}}, "run_times": ["a search for a fragment's poses with the learned potential PET-MAD (94 atoms): 169 s on 16 vCPUs (AMD EPYC).", "a search for a step's saddles with the learned potential PET-MAD (95 atoms): 2,025 s on 16 vCPUs (AMD EPYC).", "rev-vdW-DF2 search for a saddle and its ends in our DFT code, with the learned potential PET-MAD choosing the steps, 2 runs (95 atoms): 1,268 to 1,339 s each on 16 vCPUs (Intel Xeon).", "rev-vdW-DF2 relaxation of a slab in our DFT code (90 atoms): 52 s on 16 vCPUs (Intel Xeon).", "rev-vdW-DF2 single point on a slab in our DFT code, with a search for lower electronic states, 3 runs (90 to 95 atoms): 31 to 336 s each on 16 vCPUs (AMD EPYC, Intel Xeon).", "r²SCAN+rVV10 single point on a slab in our DFT code, with a search for lower electronic states, 2 runs (90 to 95 atoms): 119 to 243 s each on 16 vCPUs (AMD EPYC, Intel Xeon).", "optB88-vdW single point on a slab in our DFT code, with a search for lower electronic states, 2 runs (90 to 95 atoms): 33 to 85 s each on 16 vCPUs (AMD EPYC).", "RPBE single point on a slab in our DFT code, with a search for lower electronic states, 2 runs (90 to 95 atoms): 44 to 53 s each on 16 vCPUs (AMD EPYC, Intel Xeon).", "searches for saddles and their ends with a learned potential, and not DFT (95 atoms): 47 s on one shared H100.", "rev-vdW-DF2 force constants of an adsorbate by finite differences in our DFT code (95 atoms): 917 s on 16 vCPUs (Intel Xeon)."]}